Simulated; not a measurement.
{"formula": "Ca2ScSbO6", "space_group": "P2_1/c", "property": "point defect", "of": {"defect": "Fe on Sc's site"}, "method": {"name": "HSE06 supercell at one k-point, with the atoms held where r²SCAN left them after a search in PBEsol, and corrected for its size", "program": "VASP 6.6.1, with our DFT code for the band gap and the permittivities, and pydefect 0.10.1 for the correction", "known_error": "Twelve levels of V to Ni in five semiconductors, none an oxide or halide, lay 0.2 eV too near the valence band on average and up to 0.75."}, "notes": ["Charges from +3 to −3 were calculated, in a supercell of 80 atoms whose images lie 11.0 Å apart. There, at one mean-value k-point, away from Γ, VASP relaxed 37 defect structures with PBEsol, and then, with r²SCAN, the best at each charge that the defect held. A relaxation stops, often at its first step in the second functional, once it is predicted to gain under 4 meV more in the first or 8 meV in the second, and that gain is counted. One that runs out of steps may have up to 50 meV left. The size correction (after Kumagai and Oba) uses a static permittivity of 16 to 21 by axis.", "VASP then ran HSE06 on seven of the defect's structures and on the perfect cell, with the atoms held. Those are the states that were stable in r²SCAN or might become so, with any other spin that lay lowest in PBEsol but that neither of the two could hold, and the hybrid hasn't tested any other charge. The valence-band top is the perfect cell's highest level, moved by r²SCAN's step from its k-point to the true top, and the gap of 5.8 eV is HSE06's by our DFT code. These values leave out spin–orbit coupling, which hardly changes the ground state's gap.", "Where Fe has a partly filled d or f shell, its levels are less sure, since its structures and spins come from semilocal functionals, and a hybrid too can misplace such a shell.", "Only the nearest neighbours are listed, so longer bonds may be left out.", "The remaining notes are on the crystal's structure and ground state.", "The gap in r²SCAN is typically 20 to 30% too narrow, by our tests."], "caution": "Some of these results are doubtful; see the notes after them.", "structure": {"cell": {"a": 5.49, "b": 5.643, "c": 9.582, "beta": 124.96}, "sites": [["Ca", "4e", 0.2624, 0.05, 0.7497], ["Sc", "2a", 0, 0, 0], ["Sb", "2d", 0.5, 0, 0.5], ["O", "4e", 0.1615, 0.0329, 0.2574], ["O", "4e", 0.2583, 0.6974, 0.049], ["O", "4e", 0.3582, 0.211, 0.0519]], "relaxed_in": "r²SCAN", "starting_structure": "a calculated one from the Materials Project"}, "values": {"host_band_gap_eV": 5.78, "stable_charges": [2, 1, 0, -1, -3], "transition_levels": [{"charges": "+2/+1", "above_valence_band_eV": 0.52, "below_conduction_band_eV": 5.26}, {"charges": "+1/0", "above_valence_band_eV": 0.57, "below_conduction_band_eV": 5.21}, {"charges": "0/-1", "above_valence_band_eV": 3.5, "below_conduction_band_eV": 2.28}, {"charges": "-1/-3", "above_valence_band_eV": 5.33, "below_conduction_band_eV": 0.45}]}, "ground_state": {"method": "r²SCAN", "program": "our DFT code", "energy_above_hull_meV_per_atom": 0, "magnetic_order": "none"}, "notes_on_the_results": {"notes": ["As the Fermi level rises through the gap, the defect's charge goes from +2 to +1, then 0, then −1, then −3. (+2/+1) lies 0.52 eV above the valence-band top and 5.26 eV below the conduction-band bottom. (+1/0) lies 0.57 eV above the valence-band top and 5.21 eV below the conduction-band bottom. (0/−1) lies 3.50 eV above the valence-band top and 2.28 eV below the conduction-band bottom. (−1/−3) lies 5.33 eV above the valence-band top and 0.45 eV below the conduction-band bottom. It takes more than one electron at once (negative U), and there the charge −2 lies 0.72 eV higher.", "Counting from the valence-band top, the study from r²SCAN's energies, in the same gap, has (+2/+1) at 1.23 eV; (+1/0) at 1.29 eV; (0/−1) at 3.85 eV; (−1/−3) at 5.24 eV.", "At a charge of −1, with four unpaired electrons and 94% of the atoms' spin on one Fe, it has 6 O at 2.11 Å, where Sc had 6 O at 2.10 Å. At a charge of 0, with five unpaired electrons and 87% of the atoms' spin on one Fe, it has 6 O at 2.05 Å, where Sc had 6 O at 2.10 Å. At a charge of −3, with four unpaired electrons and 93% of the atoms' spin on one Fe, it has 6 O at 1.93 to 2.17 Å, where Sc had 6 O at 2.10 Å. At a charge of +1, with four unpaired electrons and 90% of the atoms' spin on one Fe, it has 6 O at 1.89 to 2.06 Å, where Sc had 6 O at 2.10 Å. At a charge of +2, with three unpaired electrons and 90% of the atoms' spin on one Fe, it has 6 O at 1.92 Å, where Sc had 6 O at 2.10 Å.", "In HSE06 some of the charge is in a band at a charge of +3, so that state is left out.", "The charge +1 is stable by only 0.02 eV, which is within this method's error, so it may not be stable at all. In the study in r²SCAN, the last electron at a charge of −3 is bound hardly more deeply, if at all, than one that traps itself in the perfect crystal, which gains 0.60 eV with its self-interaction avoided. So it may belong or pass to the host, and that charge may not be stable. HSE06 often makes so wide a gap too narrow, by a few tenths of an eV or, in the widest, by over 2 eV, so levels may lie further from one edge or both than is given, and one just inside the true gap may be missed."]}, "run_times": {"this_property": ["Our DFT code, r²SCAN single point (20 atoms, 36 k-points): 13 s on 4 vCPUs (AMD EPYC).", "Our DFT code, HSE06 single point with band energies (20 atoms, 24 k-points, bands at 1 k-point): 56 s on 16 vCPUs (AMD EPYC).", "Our DFT code, r²SCAN single point with band energies (20 atoms, 72 k-points, bands at 4 k-points): 20 s on 4 vCPUs (AMD EPYC).", "Our DFT code, r²SCAN DFPT Γ-point phonons, permittivity and Born charges with their ground state (20 atoms, 36 k-points, further k-points of its own for the field's response): 42 s on 16 vCPUs (AMD EPYC).", "pydefect, finite-size charge corrections, 46 runs: 2 to 4 s each on 4 vCPUs, summing to 1.9 min.", "Its runs, timed or not, include those on the perfect crystal, and the semilocal search for the defect's structures."]}}